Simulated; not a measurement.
{"subject": "A step of wet etching: the Si–H bond of Si(NH₂)₃–H, attacked in water by OH⁻, with 3 further water molecules", "context": "The cluster is a free molecule that stands for one site of hydrogen-rich nitride or polysilazane, with no lattice to hold it. The etchant is met in TMAH, KOH and ammonia baths. Clusters and etchants are crossed systematically, so this needn't be a workable etch, and one step's rate isn't a film's etch rate.", "cluster_smiles": "N[Si:1](N)(N)[H:2]", "etchant_smiles": "[OH-:3]", "numbered_atoms": "1 is the centre, 2 leaves it, and 3 or an atom like it attacks. Protons on N, O, S and halogens are free to move, so the names are of the starting forms.", "total_charge": -1, "method": {"search": "A learned potential (OrbMol-v2), with a correction for the solvent that we fitted to DFT, searched at random for the complexes, intermediates and saddles, with protons passing directly or by way of the other molecules. It kept only paths on which the named etchant breaks the named bond, though a water may bind the centre too, and which leave the cluster's other bonds whole. So an attack by another of the molecules, on another bond or on a capping group may be faster. Most of that search ran on a quicker network that we taught to copy the potential, which then refined the lowest. All structures are closed shells, so no path by way of radicals, or of the solid's own electrons and holes, was searched.", "structures_and_vibrations": "B3LYP-D4 in PySCF, in a C-PCM continuum of water with SMD's radii (but at least 2 Å for metals), then converged the lowest candidates, followed each saddle downhill to both its ends by relaxations in short steps, and gave the vibrations, by differences of its forces. Its basis is def2-SVP on H to F, and def2-TZVP on heavier atoms without the main groups' f functions, with diffuse functions on N, chalcogens and halogens. Every structure, vibration and energy here is from DFT or beyond. ", "energies": "Final energies are single points by PySCF, in the def2-TZVPD basis with density fitting, in SMD's continuum of water at 25 °C, with SMD18's radii for Br and I and at least 2 Å for each metal. Elements past Kr have def2's scalar-relativistic core potentials, and there is no other relativity, no spin–orbit coupling and no counterpoise correction. The second continuum is C-PCM, with 1.2 times the van der Waals radii (1.32 Å for H, and at least 2.4 Å for metals) and no surface tensions. The values in a vacuum are on the same structures. There most ions with two or more negative charges don't bind their last electrons, which only the basis holds in. CCSD(T) is a composite estimate of its basis limit in a vacuum, with ωB97M-V's solvation energy added: Hartree–Fock in quadruple zeta, MP2's correlation extrapolated from triple and quadruple zeta (both by PySCF), and Psi4's DLPNO-CCSD(T) less its local MP2 in triple zeta, with its normal cut-offs, but for a tight one on pairs and looser ones on triples. The bases are jun-cc-pV(n+d)Z for H, B to F and Al to Cl, cc-pwCVnZ for the d block, and aug-cc-pwCVnZ less its highest diffuse shell for the heavier p block, with core potentials from Cu on. The d block's outer cores and the heavier p block's d shells are correlated, and other cores are frozen. On 14 small reactions of ours, the local approximation was 0.014 eV (0.6% of their mean size) from canonical CCSD(T) on average, and at most 0.04 eV (3%), and bound every complex a little too weakly.", "charges_and_bond_orders": "Charges, Wiberg's bond orders (both in intrinsic atomic orbitals) and frontier levels are ωB97M-V's in SMD. Atoms are numbered by their lines in that point's own structure, and angles are in degrees.", "free_energies": "A free energy adds to each method's energy the zero-point and thermal terms of a rigid rotor and harmonic oscillator, with Grimme's free-rotor entropy for soft modes, at 1 mol/L. Each state is the lowest arrangement that was found for it, with no symmetry number or entropy of conformers, so values are for one bond. Changes of conformer and of hydrogen bonds, the moves of protons away from an intermediate's centre or within the reactants' and products' complexes, and a metal's uptake of water are all taken to be fast.", "barriers_and_rates": "The barrier is the largest rise in free energy along the path, from the separate reactants, their complex, or any intermediate that is reached before that rise's top. B3LYP-D4, with estimated thermal terms, judges which minima off the path are so reached. But where such a minimum seemed deep enough to raise the barrier, and its way in lay within about 30 kJ/mol of that top, ωB97M-V at 25 °C settles it for all methods. Every method's barrier is along the path that is lowest by ωB97M-V, which needn't be its own lowest. Rates are Eyring's, with no tunnelling or recrossing. The continuum is that of pure water at 25 °C at every temperature, which is a rough stand-in for a hot or concentrated bath, and its own entropy is counted in the energy. Bringing molecules together costs a gas's entropy here, so a barrier from the separate reactants probably grows too fast with temperature, by roughly 15 kJ/mol in 100 K, and these rates give no reliable activation energy."}, "known_errors": "These calculations missed their check against measurements, in every method. On 31 measured rates of molecules in water, ωB97M-V's barriers are 13 kJ/mol (17%) off on average, which is over a hundredfold in rate. It orders 49 of 53 clearly different pairs of molecules' rates rightly, but its differences are about as far off as the measured ones are large. Against 19 etch rates of Si, Ge and their compounds, each taken as one site's barrier, it's 27 kJ/mol (30%) off, and orders only 16 of 21 clear pairs rightly, so it doesn't predict selectivities. Its 22 activation energies are 30 kJ/mol (51%) too low on average. No molecule tested an oxidation, fluoride's attack on Si, or any bond of Si or Ge but Si–O, and nothing tested HfO₂, ZrO₂, a low-k film or any III–V compound but AlN. For Si–Si and Si–H bonds, ωB97M-V's barriers are 4 kJ/mol (5%) off on average against five etch rates of silicon, in baths with no oxidant. Water's own path also runs in such a bath, so a barrier above water's doesn't mean that this etchant slows the step. In our own tests, three new searches in place of the one, with an earlier and less thorough way of following them up, moved 102 barriers by 4 kJ/mol (6%) on average, 13 of them by over 10, and by at most 26. Converging and vibrating the structures again in a triple-zeta basis on every atom moved 21 smaller cases' barriers by 1.2 kJ/mol (1.4%) on average, and by at most 4. The forces leave out the grid's response. Adding it, on a finer grid, moved 34 structures' free energies by 0.3 kJ/mol on average (0.4% of a typical barrier), and by at most 3.", "separate_reactants": {"about": "The zero of every level is the cluster alone at 1 mol/L, and the etchant together with its waters at 1 mol/L, each in the continuum.", "cluster": {"centre": "Si2", "centre's_charge": 1.52, "centre's_neighbours": [{"atoms": "Si2–H7", "group": "H, which leaves", "length_ang": 1.49, "bond_order": 0.83, "charge": -0.24}, {"atoms": "Si2–N1", "group": "NH₂", "length_ang": 1.724, "bond_order": 0.82, "charge": -1.06, "hydrogen_bonds_accepted": 0, "angle_from_the_leaving_atom": 104}, {"atoms": "Si2–N3", "group": "NH₂", "length_ang": 1.716, "bond_order": 0.82, "charge": -1.06, "hydrogen_bonds_accepted": 0, "angle_from_the_leaving_atom": 119}, {"atoms": "Si2–N4", "group": "NH₂", "length_ang": 1.724, "bond_order": 0.82, "charge": -1.06, "hydrogen_bonds_accepted": 0, "angle_from_the_leaving_atom": 104}], "highest_filled_eV": -9.31, "lowest_empty_eV": 1.067}, "etchant_with_its_waters": {"molecules": "OH⁻ + 3 H₂O", "highest_filled_eV": -9.85}}, "mechanism": "associative: the centre takes a new group, and the bond breaks afterwards", "lowest_path_found": [{"point": "the reactants' complex", "molecules": "SiH₇N₃ + OH⁻ + 3 H₂O", "free_energy_at_25_C_kJ_per_mol": {"ωB97M-V": 30.8, "PBE0-D3(BJ)": 27.2, "r²SCAN-D4": 25.8, "LC-ωPBE-D3(BJ)": 33.8, "CCSD(T)": 32.6, "ωB97M-V in C-PCM": 36.2}, "energy_without_thermal_terms_by_ωB97M-V_kJ_per_mol": -34.2, "centre": "Si2", "centre's_charge": 1.51, "centre's_neighbours": [{"atoms": "Si2–H5", "group": "H, which leaves", "length_ang": 1.487, "bond_order": 0.85, "charge": -0.22}, {"atoms": "Si2–N1", "group": "NH₂", "length_ang": 1.719, "bond_order": 0.83, "charge": -1.05, "hydrogen_bonds_accepted": 0, "angle_from_the_leaving_atom": 106}, {"atoms": "Si2–N3", "group": "NH₂", "length_ang": 1.73, "bond_order": 0.79, "charge": -1.02, "hydrogen_bonds_accepted": 1, "angle_from_the_leaving_atom": 117}, {"atoms": "Si2–N4", "group": "NH₂", "length_ang": 1.73, "bond_order": 0.8, "charge": -1.03, "hydrogen_bonds_accepted": 1, "angle_from_the_leaving_atom": 104}]}, {"point": "saddle 1", "what": "Between the two ends of its descents, Si2–O9 forms and H21 moves from O9 to O6.", "unstable_mode_per_cm": "538i", "that_mode_mostly_changes": ["O6–H21", "O9–H21"], "free_energy_at_25_C_kJ_per_mol": {"ωB97M-V": 63.8, "PBE0-D3(BJ)": 62.5, "r²SCAN-D4": 55.2, "LC-ωPBE-D3(BJ)": 67.7, "CCSD(T)": 67.9, "ωB97M-V in C-PCM": 66.2}, "energy_without_thermal_terms_by_ωB97M-V_kJ_per_mol": -5.2, "centre": "Si2", "centre's_charge": 1.48, "centre's_neighbours": [{"atoms": "Si2–H5", "group": "H, which leaves", "length_ang": 1.48, "bond_order": 0.83, "charge": -0.24}, {"atoms": "Si2–N1", "group": "NH₂", "length_ang": 1.731, "bond_order": 0.81, "charge": -1.04, "hydrogen_bonds_accepted": 0, "angle_from_the_leaving_atom": 115}, {"atoms": "Si2–N3", "group": "NH₂", "length_ang": 1.79, "bond_order": 0.7, "charge": -1.01, "hydrogen_bonds_accepted": 1, "angle_from_the_leaving_atom": 96}, {"atoms": "Si2–N4", "group": "NH₂", "length_ang": 1.752, "bond_order": 0.74, "charge": -1.01, "hydrogen_bonds_accepted": 1, "angle_from_the_leaving_atom": 117}, {"atoms": "Si2–O9", "group": "OH₂", "length_ang": 2.281, "bond_order": 0.23, "charge": -0.84, "hydrogen_bonds_accepted": 0, "angle_from_the_leaving_atom": 78}], "other_changing_bonds": [{"atoms": "O6–H21", "length_ang": 1.297, "bond_order": 0.37}, {"atoms": "O9–H21", "length_ang": 1.149, "bond_order": 0.5}]}, {"point": "intermediate 1", "what": "an adduct", "molecules": "SiH₈N₃O⁻ + 3 H₂O", "free_energy_at_25_C_kJ_per_mol": {"ωB97M-V": 29.3, "PBE0-D3(BJ)": 29.0, "r²SCAN-D4": 24.0, "LC-ωPBE-D3(BJ)": 35.3, "CCSD(T)": 28.2, "ωB97M-V in C-PCM": 26.7}, "energy_without_thermal_terms_by_ωB97M-V_kJ_per_mol": -53.6, "centre": "Si2", "centre's_charge": 1.49, "centre's_neighbours": [{"atoms": "Si2–H5", "group": "H, which leaves", "length_ang": 1.568, "bond_order": 0.73, "charge": -0.35}, {"atoms": "Si2–N1", "group": "NH₂", "length_ang": 1.788, "bond_order": 0.69, "charge": -1.0, "hydrogen_bonds_accepted": 1, "angle_from_the_leaving_atom": 90}, {"atoms": "Si2–N3", "group": "NH₂", "length_ang": 1.758, "bond_order": 0.78, "charge": -1.05, "hydrogen_bonds_accepted": 0, "angle_from_the_leaving_atom": 91}, {"atoms": "Si2–N4", "group": "NH₂", "length_ang": 1.799, "bond_order": 0.68, "charge": -0.99, "hydrogen_bonds_accepted": 1, "angle_from_the_leaving_atom": 89}, {"atoms": "Si2–O8", "group": "OH", "length_ang": 1.824, "bond_order": 0.47, "charge": -0.93, "hydrogen_bonds_accepted": 1, "angle_from_the_leaving_atom": 177}]}, {"point": "saddle 2", "what": "Between the two ends of its descents, Si2–H5 breaks.", "unstable_mode_per_cm": "358i", "that_mode_mostly_changes": ["Si2–H5"], "free_energy_at_25_C_kJ_per_mol": {"ωB97M-V": 52.2, "PBE0-D3(BJ)": 52.8, "r²SCAN-D4": 49.4, "LC-ωPBE-D3(BJ)": 58.1, "CCSD(T)": 62.0, "ωB97M-V in C-PCM": 58.2}, "energy_without_thermal_terms_by_ωB97M-V_kJ_per_mol": -13.1, "centre": "Si2", "centre's_charge": 1.69, "centre's_neighbours": [{"atoms": "Si2–H5", "group": "H, which leaves", "length_ang": 2.307, "bond_order": 0.23, "charge": -0.57}, {"atoms": "Si2–N1", "group": "NH₂", "length_ang": 1.752, "bond_order": 0.72, "charge": -1.01, "hydrogen_bonds_accepted": 1, "angle_from_the_leaving_atom": 81}, {"atoms": "Si2–N3", "group": "NH₂", "length_ang": 1.764, "bond_order": 0.71, "charge": -1.01, "hydrogen_bonds_accepted": 1, "angle_from_the_leaving_atom": 179}, {"atoms": "Si2–N4", "group": "NH₂", "length_ang": 1.722, "bond_order": 0.81, "charge": -1.05, "hydrogen_bonds_accepted": 0, "angle_from_the_leaving_atom": 81}, {"atoms": "Si2–O8", "group": "OH", "length_ang": 1.679, "bond_order": 0.69, "charge": -0.94, "hydrogen_bonds_accepted": 0, "angle_from_the_leaving_atom": 75}]}, {"point": "intermediate 2", "what": "an intermediate with the bond broken and a new group on the centre", "molecules": "SiH₇N₃O + H⁻ + 3 H₂O", "free_energy_at_25_C_kJ_per_mol": {"ωB97M-V": 19.8, "PBE0-D3(BJ)": 14.3, "r²SCAN-D4": 8.5, "LC-ωPBE-D3(BJ)": 23.4, "CCSD(T)": 29.3, "ωB97M-V in C-PCM": 20.8}, "energy_without_thermal_terms_by_ωB97M-V_kJ_per_mol": -42.4, "centre": "Si2", "centre's_charge": 1.79, "centre's_neighbours": [{"atoms": "Si2–H5", "group": "H, which leaves", "length_ang": 3.439, "bond_order": 0, "charge": -0.62}, {"atoms": "Si2–N1", "group": "NH₂", "length_ang": 1.738, "bond_order": 0.74, "charge": -1.02, "hydrogen_bonds_accepted": 1, "angle_from_the_leaving_atom": 90}, {"atoms": "Si2–N3", "group": "NH₂", "length_ang": 1.734, "bond_order": 0.77, "charge": -1.02, "hydrogen_bonds_accepted": 1, "angle_from_the_leaving_atom": 149}, {"atoms": "Si2–N4", "group": "NH₂", "length_ang": 1.728, "bond_order": 0.77, "charge": -1.03, "hydrogen_bonds_accepted": 1, "angle_from_the_leaving_atom": 89}, {"atoms": "Si2–O8", "group": "OH", "length_ang": 1.635, "bond_order": 0.8, "charge": -0.97, "hydrogen_bonds_accepted": 0, "angle_from_the_leaving_atom": 38}]}, {"point": "saddle 3", "what": "Between the two ends of its descents, H16 moves from O8 to H5.", "unstable_mode_per_cm": "1256i", "that_mode_mostly_changes": ["H5–H16", "O8–H16"], "free_energy_at_25_C_kJ_per_mol": {"ωB97M-V": 21.9, "PBE0-D3(BJ)": 17.1, "r²SCAN-D4": 5.7, "LC-ωPBE-D3(BJ)": 28.0, "CCSD(T)": 27.9, "ωB97M-V in C-PCM": 21.5}, "energy_without_thermal_terms_by_ωB97M-V_kJ_per_mol": -32.9, "centre": "Si2", "centre's_charge": 1.77, "centre's_neighbours": [{"atoms": "Si2–H5", "group": "H, which leaves", "length_ang": 3.388, "bond_order": 0, "charge": -0.44}, {"atoms": "Si2–N1", "group": "NH₂", "length_ang": 1.718, "bond_order": 0.81, "charge": -1.06, "hydrogen_bonds_accepted": 0, "angle_from_the_leaving_atom": 95}, {"atoms": "Si2–N3", "group": "NH₂", "length_ang": 1.724, "bond_order": 0.8, "charge": -1.06, "hydrogen_bonds_accepted": 0, "angle_from_the_leaving_atom": 140}, {"atoms": "Si2–N4", "group": "NH₂", "length_ang": 1.75, "bond_order": 0.71, "charge": -1.03, "hydrogen_bonds_accepted": 1, "angle_from_the_leaving_atom": 88}, {"atoms": "Si2–O8", "group": "OH", "length_ang": 1.632, "bond_order": 0.8, "charge": -0.99, "hydrogen_bonds_accepted": 1, "angle_from_the_leaving_atom": 35}], "other_changing_bonds": [{"atoms": "H5–H16", "length_ang": 1.079, "bond_order": 0.43}, {"atoms": "O8–H16", "length_ang": 1.181, "bond_order": 0.45}]}, {"point": "the products' complex", "molecules": "SiH₆N₃O⁻ + H₂ + 3 H₂O", "free_energy_at_25_C_kJ_per_mol": {"ωB97M-V": -75.9, "PBE0-D3(BJ)": -69.3, "r²SCAN-D4": -82.1, "LC-ωPBE-D3(BJ)": -70.0, "CCSD(T)": -77.5, "ωB97M-V in C-PCM": -74.6}, "energy_without_thermal_terms_by_ωB97M-V_kJ_per_mol": -118.7, "centre": "Si2", "centre's_charge": 1.75, "centre's_neighbours": [{"atoms": "Si2–H5", "group": "H₂, which leaves", "length_ang": 4.606, "bond_order": 0, "charge": 0.01}, {"atoms": "Si2–N1", "group": "NH₂", "length_ang": 1.737, "bond_order": 0.77, "charge": -1.06, "hydrogen_bonds_accepted": 0}, {"atoms": "Si2–N3", "group": "NH₂", "length_ang": 1.732, "bond_order": 0.78, "charge": -1.06, "hydrogen_bonds_accepted": 0}, {"atoms": "Si2–N4", "group": "NH₂", "length_ang": 1.762, "bond_order": 0.69, "charge": -1.03, "hydrogen_bonds_accepted": 1}, {"atoms": "Si2–O8", "group": "O", "length_ang": 1.605, "bond_order": 0.92, "charge": -1.09, "hydrogen_bonds_accepted": 2}]}], "barrier": {"at_25_C_kJ_per_mol": {"ωB97M-V": 63.8, "PBE0-D3(BJ)": 62.5, "r²SCAN-D4": 55.2, "LC-ωPBE-D3(BJ)": 67.7, "CCSD(T)": 67.9, "ωB97M-V in C-PCM": 66.2}, "range_over_the_methods_kJ_per_mol": 12.7, "that_range_as_percent_of_ωB97M-V's_barrier": 20, "by_ωB97M-V_it_runs": "from the separate reactants to saddle 1", "its_parts_by_ωB97M-V_kJ_per_mol": {"energy_in_a_vacuum": -20.9, "the_continuum": 15.7, "zero_point_energy": 11.4, "thermal_enthalpy": -6.1, "minus_T_times_entropy": 63.7}, "the_same_rise_by_the_structures'_B3LYP-D4_kJ_per_mol": 69.9}, "rates": [{"celsius": 25, "barrier_by_ωB97M-V_kJ_per_mol": 63.8, "log10_of_the_rate_per_second_with_1_mol_per_L_of_etchant": {"ωB97M-V": 1.6, "PBE0-D3(BJ)": 1.8, "r²SCAN-D4": 3.1, "LC-ωPBE-D3(BJ)": 0.9, "CCSD(T)": 0.9, "ωB97M-V in C-PCM": 1.2}, "log10_of_the_dilute_rate_constant_from_the_separate_reactants_by_ωB97M-V_L_per_mol_s": 1.6}, {"celsius": 80, "barrier_by_ωB97M-V_kJ_per_mol": 75.1, "log10_of_the_rate_per_second_with_1_mol_per_L_of_etchant": {"ωB97M-V": 1.8, "PBE0-D3(BJ)": 1.9, "r²SCAN-D4": 3.0, "LC-ωPBE-D3(BJ)": 1.2, "CCSD(T)": 1.1, "ωB97M-V in C-PCM": 1.4}}], "another_path": {"mechanism": "associative: the centre takes a new group, and the bond breaks afterwards", "points": ["the reactants' complex", "saddle 1", "intermediate 1", {"point": "saddle 4", "what": "Between the two ends of its descents, Si2–H5 breaks and H16 moves from O8 to H5.", "unstable_mode_per_cm": "340i", "that_mode_mostly_changes": ["Si2–H5"], "free_energy_at_25_C_kJ_per_mol": {"ωB97M-V": 55.9, "PBE0-D3(BJ)": 57.3, "r²SCAN-D4": 53.3, "LC-ωPBE-D3(BJ)": 63.6, "CCSD(T)": 66.6, "ωB97M-V in C-PCM": 58.9}, "energy_without_thermal_terms_by_ωB97M-V_kJ_per_mol": -14.9, "centre": "Si2", "centre's_charge": 1.7, "centre's_neighbours": [{"atoms": "Si2–H5", "group": "H, which leaves", "length_ang": 2.354, "bond_order": 0.21, "charge": -0.58}, {"atoms": "Si2–N1", "group": "NH₂", "length_ang": 1.759, "bond_order": 0.72, "charge": -1.01, "hydrogen_bonds_accepted": 1, "angle_from_the_leaving_atom": 179}, {"atoms": "Si2–N3", "group": "NH₂", "length_ang": 1.74, "bond_order": 0.76, "charge": -1.03, "hydrogen_bonds_accepted": 1, "angle_from_the_leaving_atom": 80}, {"atoms": "Si2–N4", "group": "NH₂", "length_ang": 1.74, "bond_order": 0.76, "charge": -1.03, "hydrogen_bonds_accepted": 1, "angle_from_the_leaving_atom": 80}, {"atoms": "Si2–O8", "group": "OH", "length_ang": 1.676, "bond_order": 0.71, "charge": -0.93, "hydrogen_bonds_accepted": 0, "angle_from_the_leaving_atom": 75}]}, "the products' complex"], "barrier_at_25_C_kJ_per_mol": {"ωB97M-V": 63.8, "PBE0-D3(BJ)": 62.5, "r²SCAN-D4": 55.2, "LC-ωPBE-D3(BJ)": 67.7, "CCSD(T)": 67.9, "ωB97M-V in C-PCM": 66.2}}, "other_minima": [{"point": "intermediate 3", "what": "an adduct", "molecules": "SiH₉N₃O + OH⁻ + 2 H₂O", "free_energy_at_25_C_kJ_per_mol": {"ωB97M-V": 8.5, "PBE0-D3(BJ)": 10.9, "r²SCAN-D4": 1.9, "LC-ωPBE-D3(BJ)": 13.1, "CCSD(T)": 10.8, "ωB97M-V in C-PCM": 13.7}, "energy_without_thermal_terms_by_ωB97M-V_kJ_per_mol": -68.3, "centre": "Si2", "centre's_charge": 1.49, "centre's_neighbours": [{"atoms": "Si2–H5", "group": "H, which leaves", "length_ang": 1.529, "bond_order": 0.78, "charge": -0.3}, {"atoms": "Si2–N1", "group": "NH₃", "length_ang": 2.13, "bond_order": 0.32, "charge": -0.77, "hydrogen_bonds_accepted": 0, "angle_from_the_leaving_atom": 177}, {"atoms": "Si2–N3", "group": "NH₂", "length_ang": 1.738, "bond_order": 0.81, "charge": -1.05, "hydrogen_bonds_accepted": 0, "angle_from_the_leaving_atom": 94}, {"atoms": "Si2–N4", "group": "NH₂", "length_ang": 1.769, "bond_order": 0.73, "charge": -1.02, "hydrogen_bonds_accepted": 1, "angle_from_the_leaving_atom": 95}, {"atoms": "Si2–O6", "group": "OH", "length_ang": 1.677, "bond_order": 0.71, "charge": -0.98, "hydrogen_bonds_accepted": 0, "angle_from_the_leaving_atom": 95}]}], "net_reaction": {"about": "That bond's reaction with the neutral reagent, between separate molecules in the continuum with no explicit water, each at 1 mol/L but for water, which is pure. Against eight measured equilibria, ωB97M-V's net reactions are 28 kJ/mol (109%) too favourable for the four in which HF replaces a borate's OH, and 6 (47%) off on average for the rest.", "smiles": "N[SiH](N)N + O >> N[Si](N)(N)O + [H][H]", "free_energy_at_25_C_kJ_per_mol": {"ωB97M-V": -89.1, "PBE0-D3(BJ)": -81.5, "r²SCAN-D4": -94.3, "LC-ωPBE-D3(BJ)": -85.8, "CCSD(T)": -87.6, "ωB97M-V in C-PCM": -95.7}, "energy_without_thermal_terms_by_ωB97M-V_kJ_per_mol": -78.2}, "other_saddles_or_held_points": {"about": "These are the structures' own B3LYP-D4 energies, with no thermal terms, above the reactants' complex. None is on the paths above.", "list": [{"between": ["the products' complex", "an intermediate with the bond broken and a new group on the centre"], "is_a_saddle": true, "energy_kJ_per_mol": 0.8, "changing_bonds_ang": ["H–H 1.05", "O–H 1.21"]}, {"between": ["an intermediate with the bond broken and a new group on the centre", "an intermediate with the bond broken and a new group on the centre"], "is_a_saddle": true, "energy_kJ_per_mol": 4.2, "changing_bonds_ang": ["O–H 1.27", "O–H 1.16"]}, {"between": ["intermediate 3", "intermediate 1"], "is_a_saddle": true, "energy_kJ_per_mol": 17.2, "changing_bonds_ang": ["N–H 1.23", "O–H 1.29"]}, {"between": ["an adduct", "an adduct"], "is_a_saddle": true, "energy_kJ_per_mol": 22.3, "changing_bonds_ang": ["N–H 1.38", "O–H 1.15"]}, {"between": ["an adduct", "an adduct"], "is_a_saddle": true, "energy_kJ_per_mol": 62.9, "changing_bonds_ang": ["Si–O 2.48", "O–H 1.07", "O–H 1.42"]}, {"between": ["intermediate 3", "an adduct"], "is_a_saddle": true, "energy_kJ_per_mol": 63.7, "changing_bonds_ang": ["Si–O 2.42"]}, {"between": ["an intermediate with the bond broken and a new group on the centre", "an adduct"], "is_a_saddle": true, "energy_kJ_per_mol": 69.8, "changing_bonds_ang": ["Si–H 2.45"]}]}, "starts_in_the_search": 8057, "series": ["Si–H, with H or NH₂ on the centre, in which what changes is the number of NH₂ groups on the centre", "Si(NH₂)₃–H with each etchant"], "structures_ang": {"the separate cluster": ["N -0.957 -1.226 -0.567", "Si -0.225 0.054 0.326", "N 1.345 -0.525 0.710", "N 0.040 1.616 -0.352", "H -1.967 -1.214 -0.706", "H -0.493 -1.598 -1.395", "H -1.186 0.306 1.435", "H 2.038 0.096 1.121", "H 1.480 -1.484 1.021", "H -0.754 2.248 -0.451", "H 0.678 1.726 -1.140"], "the reactants' complex": ["N -1.183 -1.232 -2.561", "Si -1.652 -0.530 -1.062", "N -1.096 -1.654 0.129", "N -1.038 1.006 -0.556", "H -3.121 -0.322 -1.162", "O -0.590 1.081 2.329", "O 1.962 0.531 1.848", "O 1.810 -1.645 0.333", "O 2.006 1.869 -0.372", "H -0.219 -1.532 -2.701", "H -1.565 -0.856 -3.427", "H -1.230 -1.404 1.109", "H -1.330 -2.637 -0.006", "H -0.029 1.185 -0.609", "H -1.535 1.824 -0.909", "H -0.894 1.089 1.394", "H 1.828 2.796 -0.162", "H 2.683 0.686 2.474", "H 1.933 -0.850 0.937", "H 0.835 -1.684 0.203", "H 0.393 0.885 2.240", "H 2.031 1.391 0.531"], "saddle 1": ["N 1.161 0.347 -2.329", "Si 0.225 0.372 -0.872", "N -1.036 1.599 -1.203", "N -0.858 -0.947 -0.475", "H 0.851 1.081 0.265", "O 1.656 -1.083 2.286", "O -1.003 -0.687 2.327", "O -2.194 1.800 1.375", "O 1.757 -1.158 -0.156", "H 0.748 0.734 -3.174", "H 1.789 -0.423 -2.546", "H -0.673 2.538 -1.379", "H -1.698 1.388 -1.953", "H -1.795 -0.882 -0.874", "H -0.499 -1.890 -0.603", "H 1.914 -1.950 2.631", "H 2.638 -0.829 -0.386", "H -1.081 -0.840 1.348", "H -1.778 1.040 1.830", "H -1.835 1.748 0.444", "H 1.729 -1.144 0.993", "H -0.017 -0.817 2.449"], "intermediate 1": ["N 0.542 1.553 -0.006", "Si -0.920 0.643 -0.488", "N -2.098 1.254 -1.641", "N -1.174 -0.979 0.245", "H -1.718 1.275 0.705", "O 0.345 -1.708 2.399", "O 2.351 -1.314 -0.994", "O 0.081 -0.087 -1.825", "O 2.305 0.054 1.518", "H 1.195 1.777 -0.759", "H 0.343 2.408 0.511", "H -2.782 1.944 -1.345", "H -1.890 1.340 -2.634", "H -1.058 -1.783 -0.374", "H -2.084 -1.065 0.700", "H -0.148 -1.415 3.179", "H 2.469 -0.919 -0.104", "H -0.217 -1.410 1.607", "H 1.514 -0.886 -1.320", "H -0.422 -0.724 -2.352", "H 1.656 0.632 1.011", "H 1.711 -0.590 1.967"], "saddle 2": ["N 0.189 1.002 0.873", "Si 0.594 -0.696 0.719", "N -0.805 -1.395 1.536", "N 0.446 -1.464 -0.815", "H 2.450 0.207 -0.310", "O -3.087 -0.487 0.136", "O -1.571 1.575 -1.204", "O 1.893 -1.215 1.646", "O 1.889 1.767 -2.109", "H 0.970 1.653 0.829", "H -0.390 1.232 1.684", "H -0.940 -1.093 2.502", "H -0.829 -2.416 1.535", "H 1.034 -1.161 -1.584", "H 0.957 1.983 -1.957", "H 2.695 -0.840 1.237", "H -2.308 -0.837 0.651", "H -1.228 1.128 -1.992", "H -0.886 1.396 -0.493", "H -2.698 0.242 -0.390", "H -0.492 -1.697 -1.138", "H 2.116 1.115 -1.357"], "intermediate 2": ["N -0.088 1.146 0.765", "Si 0.434 -0.504 0.612", "N -0.746 -1.419 1.494", "N 0.408 -0.850 -1.080", "H 3.692 0.544 0.274", "O -3.275 -0.851 0.255", "O -2.306 1.557 -0.899", "O 1.952 -0.803 1.142", "O 2.453 1.060 -1.907", "H 0.596 1.848 0.477", "H -0.448 1.419 1.681", "H -0.855 -1.186 2.483", "H -0.660 -2.434 1.420", "H 0.861 -1.710 -1.389", "H 1.695 0.444 -1.772", "H 2.735 -0.207 0.756", "H -2.425 -1.081 0.709", "H -2.000 1.437 -1.811", "H -1.485 1.446 -0.339", "H -3.057 -0.018 -0.216", "H -0.479 -0.743 -1.573", "H 2.999 0.904 -1.083"], "saddle 3": ["N -2.185 -1.508 0.642", "Si -1.307 -0.033 0.718", "N -2.055 0.873 1.980", "N -1.409 0.557 -0.926", "H 1.688 -1.399 -0.084", "O 1.764 2.151 0.421", "O 0.199 -1.354 -2.279", "O 0.284 -0.068 1.083", "O 3.339 0.286 -1.054", "H -2.383 -2.021 1.497", "H -2.030 -2.150 -0.133", "H -3.051 1.074 1.923", "H 1.174 1.417 0.727", "H -2.347 0.664 -1.315", "H 2.730 -0.409 -0.681", "H 1.004 -0.772 0.466", "H 2.417 1.669 -0.129", "H 0.838 -1.465 -1.538", "H -0.432 -0.683 -1.906", "H -1.559 1.672 2.369", "H -0.882 1.407 -1.126", "H 4.202 0.094 -0.655"], "the products' complex": ["N 1.253 -2.387 -0.660", "Si 0.102 -1.219 -0.088", "N -1.266 -2.182 0.361", "N 0.481 -0.422 1.436", "H 1.330 3.159 0.645", "O -1.773 1.215 1.912", "O 2.076 1.103 -2.126", "O -0.061 -0.078 -1.204", "O -1.843 1.767 -0.855", "H 1.551 -3.131 -0.031", "H 2.056 -2.043 -1.184", "H -0.977 0.620 1.833", "H -2.033 -1.737 0.860", "H 1.221 0.280 1.383", "H 0.689 -1.037 2.224", "H 1.060 2.487 0.413", "H -1.634 -2.849 -0.315", "H 1.250 0.644 -1.757", "H 2.241 1.833 -1.513", "H -1.923 1.489 0.980", "H -1.154 1.027 -1.010", "H -2.645 1.464 -1.305"], "saddle 4": ["N -0.938 -1.254 1.547", "Si 0.489 -0.669 0.700", "N 0.346 1.037 1.013", "N 0.097 -1.159 -0.924", "H 2.411 0.100 -0.419", "O -3.130 0.052 0.320", "O -1.094 1.401 -1.441", "O 1.767 -1.466 1.435", "O 1.848 1.721 -2.193", "H -1.110 -2.257 1.464", "H -0.977 -1.023 2.541", "H 1.199 1.590 0.987", "H -0.209 1.293 1.831", "H -0.574 -1.924 -1.005", "H 0.877 1.774 -2.127", "H 2.580 -1.169 0.985", "H -2.669 0.593 -0.348", "H -0.809 0.461 -1.552", "H -0.680 1.578 -0.561", "H -2.385 -0.427 0.778", "H 0.871 -1.308 -1.566", "H 2.091 1.054 -1.466"], "intermediate 3": ["N 1.111 -0.466 0.227", "Si -0.589 0.161 1.347", "N -0.192 -1.167 2.396", "N 0.242 1.722 1.395", "H -1.769 0.613 2.207", "O -1.513 -0.089 -0.030", "O 0.206 2.530 -1.396", "O -0.391 0.113 -2.420", "O 0.335 -2.373 -2.163", "H 0.950 -1.355 -0.258", "H 1.350 0.207 -0.506", "H 0.471 -1.911 2.195", "H 0.164 2.341 -0.427", "H -0.131 2.379 2.080", "H -1.084 -0.040 -0.940", "H 0.023 -1.411 -2.304", "H -0.852 -1.438 3.120", "H -0.014 1.651 -1.824", "H 1.945 -0.581 0.808", "H -1.074 0.207 -3.100", "H 1.261 1.749 1.445", "H -0.450 -2.844 -1.850"]}, "run_times": ["search by a learned potential (OrbMol-v2) plus a model of solvation, 4 runs (11 to 22 atoms): 99 to 1,126 s each on 16 vCPUs (AMD EPYC, Intel Xeon).", "convergence of saddles, with the descents to their ends, by B3LYP-D4 in C-PCM water, in PySCF, 11 runs (22 atoms): 244 to 548 s each on 8 vCPUs (AMD EPYC, Intel Xeon).", "relaxation of the lowest candidates by B3LYP-D4 in C-PCM water, in PySCF, 5 runs (22 atoms): 215 to 320 s each on 8 vCPUs (AMD EPYC, Intel Xeon).", "vibrations by B3LYP-D4 in C-PCM water, in PySCF, 9 runs (22 atoms): 325 to 422 s each on 16 vCPUs (AMD EPYC, Intel Xeon).", "def2-TZVPD single points in PySCF, in four functionals in SMD water, and in ωB97M-V also in C-PCM and a vacuum, 16 runs (2 to 22 atoms): 5 to 473 s each on 4 vCPUs (AMD EPYC, Intel Xeon).", "relaxation of the lowest candidates by B3LYP-D4 in C-PCM water, in PySCF, 5 runs (2 to 12 atoms): 12 to 146 s each on 4 vCPUs (AMD EPYC).", "vibrations by B3LYP-D4 in C-PCM water, in PySCF, 5 runs (2 to 12 atoms): 4 to 191 s each on 4 vCPUs (AMD EPYC).", "search by a learned potential (OrbMol-v2) plus a model of solvation, 2 runs (2 to 3 atoms): 10 to 13 s each on 4 vCPUs (AMD EPYC)."]}